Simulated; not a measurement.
{"title": "First ligand exchange, on amorphous SiO₂ with 4.1 OH per nm²: SiMe₃(OEt) binds at O–H and loses OEt as EtOH", "sort": "first ligand exchange", "process": "Steps of this sort occur in an inhibitor's adsorption for area-selective deposition. These molecules and this surface are one of many combinations that were calculated for comparison, and need not be a working process.", "equation": "O–H* + SiMe₃(OEt) → O–SiMe₃* + EtOH", "notation": "A star marks what is bound to the surface. Me is methyl and OEt is ethoxo.", "surface": "amorphous SiO₂ with 4.1 OH per nm²", "molecules": ["SiMe₃(OEt), ethoxytrimethylsilane", "EtOH, ethanol"], "series": [{"series": "on several surfaces: SiMe₃(OEt) binds at X–H and loses OEt as EtOH", "what_changes": "the surface", "here": "amorphous SiO₂ with 4.1 OH per nm²"}, {"series": "on amorphous SiO₂ with 4.1 OH per nm²: SiMe₃L binds at O–H and loses L as HL", "what_changes": "the ligand L", "here": "OEt"}, {"series": "on amorphous SiO₂ with 4.1 OH per nm²: a precursor of Si binds at O–H and loses OEt as EtOH", "what_changes": "the rest of the precursor", "here": "SiMe₃(OEt)"}, {"series": "on amorphous SiO₂ with 4.1 OH per nm²: SiMe₃(OEt) binds at O–H and loses L as HL", "what_changes": "which ligand L reacts", "here": "OEt"}], "method": {"slab": "The slab was cut from a glass that the learned potential PET-MAD-S 1.6 quenched from the melt, and that r²SCAN+rVV10 relaxed to zero stress. Its lower part is held, and the cut bonds there are capped with H or OH. That potential chose which silanols to condense, and annealed the top, and r²SCAN+rVV10 then chose among several forms. This is one patch of 1.5 nm² of one glass, whose sites differ from each other and from other patches'. It has strained small rings, and hollows about 5 Å deep. For this record DFT relaxed all but the 34 held atoms of the slab's 101 (Si₂₉H₁₂O₆₀), in a periodic cell of 12.05 by 12.04 Å at 91° (1.45 nm²) that is 27.5 Å high.", "dft": "Plane-wave PAW DFT in our DFT code, with a cutoff of 540 eV (around which the plane waves fade out), the Γ point alone, Gaussian smearing of 0.01 eV and a dipole correction. Each gas is one molecule in a box, at the same cutoff. Structures were converged on r²SCAN+rVV10's own forces, to 0.03 eV/Å unless a doubt says otherwise, by our optimiser, in which a learned potential only chooses the next point. Each energy is then a single point with a search for lower electronic states, magnetic ones included. The values in HSE06-D3(BJ), rev-vdW-DF2, RPBE and ωB97M-V are such single points on r²SCAN+rVV10's structures, and not those methods' own minima or saddles. RPBE has no dispersion term, so can put a state that dispersion binds, as it does a large adsorbed molecule, far too high.", "search": "Paths were searched with the potential PET-MAD (PET-MAD-S 1.6, learned from r²SCAN without spin), with D3(BJ) added. From 7 choices of reacting atoms it relaxed 224 poses with the bonds half made, tried to climb from 32 of them to saddles, and drove the bonds from 20 other starts, and found 42 paths, repeats included. The choices were of these sorts: at an OH bonded to one Si, with that group's own hydrogen; at an OH bonded to one Si, whose proton is passed on by an OH bonded to one Si. A second learned potential made 192 further searches for saddles and relaxed 200 poses of the adsorbed gas. The path that is given began as the second potential's proposal. 9 of the lowest paths were then tried in DFT. The record gives one that runs downhill from the gas if there is one, and otherwise the lowest, preferring those without side reactions. Each saddle has a negative curvature in DFT, and was followed down on both sides. A lower path, or another reaction altogether, may exist. Any barrier between the gas and the path's start wasn't searched for in DFT.", "clusters": "A value “on a cluster” is the slab's in ωB97M-V, plus the named method's less ωB97M-V's on C5H18O2Si2, which is cut from each structure around the reacting atoms, with H on its 3 cut bonds. A gas is its own cluster. Those runs are our DFT code's, all-electron and scalar-relativistic, with the functionals in x2c-TZVPPall with added diffuse functions, and with no counterpoise correction. CCSD(T) is on restricted Hartree–Fock orbitals, with a frozen core and frozen natural orbitals, in x2c-TZVPPall, and MP2 adds the step to x2c-QZVPPall with diffuse functions, without extrapolating. Whatever the cluster leaves out, such as most of a molecule's binding by dispersion, stays the hybrid's. As a test of the cut, the change from r²SCAN+rVV10 to ωB97M-V in the barrier differs by 0.04 eV between cluster and slab, or 3% of that value.", "zero_point_terms": "They are harmonic, from the vibrations of 20 atoms at and around the reacting bonds, with all the others held. Each is for r²SCAN+rVV10's own states, and needn't suit a method whose value is between others. None is given for a value whose free molecule isn't wholly among those atoms.", "warnings": "The optimiser's points go through the program's interface for dynamics, which can warn of a trajectory's energy whenever the search jumps to an unrelated structure. A real change of electronic state at a given structure shows against its single point, and is then listed as a doubt."}, "known_errors": ["This sort of step missed our check against measurements. Against 4 measured apparent activation energies, of silanes with silica's OH and of water with Al–CH₃, with zero-point terms added, r²SCAN+rVV10 was off by 0.27 eV on average (31% of their mean size), and too low in 2. On the same structures the error was 0.26 eV (30%) in HSE06-D3(BJ), 0.28 eV (33%) in rev-vdW-DF2, 0.48 eV (56%) in RPBE. Of 5 differences over 0.3 eV between those cases, r²SCAN+rVV10 had the right sign in 3, and was off by 0.45 eV (55%) on average. One reference was measured in supercritical CO₂, and one is our slope through two measured rates. No barrier of a metal precursor, or on a nitride, was checked. As a rough test of energies, one molecule's ligand exchanges in r²SCAN+rVV10 released this share of a whole cycle's measured heat, which includes the film's condensation: 72% for Al₂O₃.", "In 97 random steps of this kind, searched with one potential, a second search with twice the tries found a path more than 0.1 eV lower, or one with no barrier, in 16, where barriers averaged 0.9 eV. Three slower ones hadn't ended, and neither search can find a mechanism that wasn't among its routes.", "On our structures, mostly of non-metals, VASP's single points repeated 133 of r²SCAN+rVV10's barriers to 0.008 eV on average (1% of their mean size), and 159 reaction energies to 0.012 eV (1%). A finer k-mesh moved such values by under 0.01 eV on average (under 1%), and by 0.17 eV at most.", "Energies are electronic ones, extrapolated to no smearing, with no zero-point, thermal or entropy terms and no spin–orbit coupling. They hold for this slab and coverage, and the slab's size wasn't varied for this case."], "reacting_bonds": {"site_and_mechanism": "at an OH bonded to one Si, with that group's own hydrogen", "bonds_to_form": ["H101–O117", "Si102–O100"], "bonds_to_break": ["O100–H101", "Si102–O117"]}, "outcome": "One saddle was found on the path.", "values": [{"quantity": "barrier", "definition": "The energy of the saddle less that of the path's start.", "eV": {"r²SCAN+rVV10": 1.31, "CCSD(T) on a cluster": 1.32, "HSE06-D3(BJ)": 1.36, "rev-vdW-DF2": 1.33, "RPBE": 1.69, "ωB97M-V": 1.27}, "agreement": "The slab's 4 methods with dispersion span 0.09 eV, or 7% of r²SCAN+rVV10's value.", "zero_point_term_to_add_eV": {"r²SCAN+rVV10": 0.03}}, {"quantity": "saddle's energy from the gas", "definition": "The energy of the saddle less that of the reactants apart. It's negative where the saddle lies below the gas's level.", "eV": {"r²SCAN+rVV10": 0.27, "CCSD(T) on a cluster": 0.29, "HSE06-D3(BJ)": 0.27, "rev-vdW-DF2": 0.31, "RPBE": 1.55, "ωB97M-V": 0.23}, "agreement": "The slab's 4 methods with dispersion agree on the sign, and span 0.08 eV, or 30% of r²SCAN+rVV10's value. RPBE, without dispersion, has the same sign as r²SCAN+rVV10."}, {"quantity": "reverse barrier", "definition": "The energy of the saddle less that of the path's end.", "eV": {"r²SCAN+rVV10": 1.41, "CCSD(T) on a cluster": 1.45, "HSE06-D3(BJ)": 1.51, "rev-vdW-DF2": 1.4, "RPBE": 1.69, "ωB97M-V": 1.39}, "agreement": "The slab's 4 methods with dispersion span 0.12 eV, or 9% of r²SCAN+rVV10's value.", "zero_point_term_to_add_eV": {"r²SCAN+rVV10": 0.03}}, {"quantity": "adsorption energy", "definition": "The energy of the path's start less that of the reactants apart. It's negative where the gas binds, before it reacts. Only places near the reacting sites were searched.", "eV": {"r²SCAN+rVV10": -1.04, "CCSD(T) on a cluster": -1.03, "HSE06-D3(BJ)": -1.09, "rev-vdW-DF2": -1.01, "RPBE": -0.14, "ωB97M-V": -1.04}, "agreement": "The slab's 4 methods with dispersion agree on the sign, and span 0.08 eV, or 8% of r²SCAN+rVV10's value. RPBE, without dispersion, has the same sign as r²SCAN+rVV10."}, {"quantity": "reaction energy", "definition": "The energy of the products apart less that of the reactants apart. It's negative where the step releases energy. The surface after was relaxed from this path's end, and may not be in its lowest form.", "eV": {"r²SCAN+rVV10": -0.46, "CCSD(T) on a cluster": -0.5, "HSE06-D3(BJ)": -0.56, "rev-vdW-DF2": -0.43, "RPBE": -0.06, "ωB97M-V": -0.49}, "agreement": "The slab's 4 methods with dispersion agree on the sign, and span 0.13 eV, or 28% of r²SCAN+rVV10's value. RPBE, without dispersion, has the same sign as r²SCAN+rVV10."}, {"quantity": "reaction energy before anything leaves", "definition": "The energy of the path's end less that of the reactants apart.", "eV": {"r²SCAN+rVV10": -1.14, "CCSD(T) on a cluster": -1.16, "HSE06-D3(BJ)": -1.24, "rev-vdW-DF2": -1.08, "RPBE": -0.14, "ωB97M-V": -1.16}, "agreement": "The slab's 4 methods with dispersion agree on the sign, and span 0.16 eV, or 14% of r²SCAN+rVV10's value. RPBE, without dispersion, has the same sign as r²SCAN+rVV10."}, {"quantity": "desorption energy of what leaves", "definition": "The energy of the products apart less that of the path's end. It includes the surface's relaxation afterwards, and no barrier to it was searched for.", "eV": {"r²SCAN+rVV10": 0.68, "CCSD(T) on a cluster": 0.67, "HSE06-D3(BJ)": 0.68, "rev-vdW-DF2": 0.66, "RPBE": 0.08, "ωB97M-V": 0.67}, "agreement": "The slab's 4 methods with dispersion agree on the sign, and span 0.02 eV, or 3% of r²SCAN+rVV10's value. RPBE, without dispersion, has the same sign as r²SCAN+rVV10."}], "rate_constants": {"about": "log₁₀ of rates in s⁻¹ over one saddle at one site, by harmonic transition-state theory. Each takes its method's energies, and r²SCAN+rVV10's quantum vibrations of the atoms that the zero-point terms cover, with those under 50 cm⁻¹ raised to that. The spread is that of the methods with dispersion. It isn't the whole error, since tunnelling, other paths, anharmonic motion and the other atoms' entropy are left out. None is given where a barrier is too low for the theory, or from a molecule that the method binds by under 3kT. They haven't been checked against measurements, and aren't rates of growth or etching.", "tables": [{"of": "From the path's start over the saddle. The molecule can desorb instead, so this doesn't rank gases by how readily they react.", "rates": [{"celsius": 100, "log10_per_second": {"r²SCAN+rVV10": -6.4, "CCSD(T) on a cluster": -6.4, "HSE06-D3(BJ)": -7.0, "rev-vdW-DF2": -6.6, "RPBE": -11.5, "ωB97M-V": -5.8}, "spread_in_decades": 1.2}, {"celsius": 200, "log10_per_second": {"r²SCAN+rVV10": -2.6, "CCSD(T) on a cluster": -2.6, "HSE06-D3(BJ)": -3.1, "rev-vdW-DF2": -2.7, "RPBE": null, "ωB97M-V": -2.1}, "spread_in_decades": 1.0}, {"celsius": 300, "log10_per_second": {"r²SCAN+rVV10": -0.1, "CCSD(T) on a cluster": -0.1, "HSE06-D3(BJ)": -0.5, "rev-vdW-DF2": -0.2, "RPBE": null, "ωB97M-V": 0.3}, "spread_in_decades": 0.8}, {"celsius": 400, "log10_per_second": {"r²SCAN+rVV10": 1.7, "CCSD(T) on a cluster": 1.6, "HSE06-D3(BJ)": 1.3, "rev-vdW-DF2": 1.5, "RPBE": null, "ωB97M-V": 2.0}, "spread_in_decades": 0.7}]}, {"of": "Backwards from the path's end over the saddle. The molecule can desorb instead, so this doesn't rank gases by how readily they react.", "rates": [{"celsius": 100, "log10_per_second": {"r²SCAN+rVV10": -7.9, "CCSD(T) on a cluster": -8.5, "HSE06-D3(BJ)": -9.3, "rev-vdW-DF2": -7.8, "RPBE": null, "ωB97M-V": -7.7}, "spread_in_decades": 1.6}, {"celsius": 200, "log10_per_second": {"r²SCAN+rVV10": -3.9, "CCSD(T) on a cluster": -4.4, "HSE06-D3(BJ)": -5.0, "rev-vdW-DF2": -3.8, "RPBE": null, "ωB97M-V": -3.7}, "spread_in_decades": 1.3}, {"celsius": 300, "log10_per_second": {"r²SCAN+rVV10": -1.3, "CCSD(T) on a cluster": -1.7, "HSE06-D3(BJ)": -2.2, "rev-vdW-DF2": -1.2, "RPBE": null, "ωB97M-V": -1.2}, "spread_in_decades": 1.0}, {"celsius": 400, "log10_per_second": {"r²SCAN+rVV10": 0.5, "CCSD(T) on a cluster": 0.2, "HSE06-D3(BJ)": -0.2, "rev-vdW-DF2": 0.6, "RPBE": null, "ωB97M-V": 0.7}, "spread_in_decades": 0.9}]}]}, "notes": ["A separate search over sites and conformers found no product of this equation alone that lies more than 0.05 eV below this path's."], "states": {"about": "All of these are r²SCAN+rVV10's, unless a key names another method. An atom's number is its place in the cell, and a bonded neighbour is any atom within about 1.3 times the sum of the covalent radii, which at a saddle can be a mere contact. Energies count from the surface before the step, with any arriving gas far away. An imaginary wavenumber is from DFT's curvature along a direction that the optimiser's model gave, so its size is a lower limit. Stiff vibrations are the harmonic ones above 1300 cm⁻¹, of the atoms around the reacting bonds alone. A slab's gap and edges are those of the whole thin slab at its k-points, surface states and underside included, so they aren't the material's own. Where a molecule has no bound empty level, its LUMO is a state of its box. The dipole is the whole cell's, and is positive where its positive end is on top.", "in_order": [{"state": "the surface before the step", "is": "a minimum", "lengths_Å": {"O100–H101": 0.96}, "stiff_vibrations_per_cm": [3867], "bonded_neighbours_Å": {"O100": "H101 0.96, Si79 1.63", "H101": "O100 0.96"}, "bader_charges_e": {"O100": -1.44, "H101": 0.62}, "gap_eV": {"r²SCAN+rVV10": 6.22, "HSE06-D3(BJ)": 7.34}, "band_edges_from_the_vacuum_eV": {"r²SCAN+rVV10": {"highest_filled": -8.15, "lowest_empty": -1.93}, "HSE06-D3(BJ)": {"highest_filled": -9.09, "lowest_empty": -1.75}}, "dipole_e_Å": -0.49}, {"state": "the arriving gas", "is": "a molecule of SiC₅H₁₄O", "lengths_Å": {"Si102–O117": 1.65}, "bonded_neighbours_Å": {"Si102": "O117 1.65, C111 1.86, C103 1.87, C107 1.87", "O117": "C116 1.42, Si102 1.65"}, "bader_charges_e": {"Si102": 3.05, "O117": -1.42}, "homo_lumo_gap_eV": {"r²SCAN+rVV10": 6.22, "HSE06-D3(BJ)": 6.65}}, {"state": "the path's start", "is": "a minimum", "energy_eV": -1.04, "lengths_Å": {"H101–O117": 1.72, "Si102–O100": 3.53, "O100–H101": 0.99, "Si102–O117": 1.7}, "bonded_neighbours_Å": {"O100": "H101 0.99, Si79 1.62", "H101": "O100 0.99", "Si102": "O117 1.70, C107 1.86, C103 1.86, C111 1.86", "O117": "C116 1.45, Si102 1.70"}, "bader_charges_e": {"O100": -1.5, "H101": 0.66, "Si102": 3.03, "O117": -1.4, "sum over the atoms from the gas": 0.08}, "gap_eV": {"r²SCAN+rVV10": 5.76, "HSE06-D3(BJ)": 6.69}, "dipole_e_Å": -0.24}, {"state": "the saddle", "is": "a saddle", "energy_eV": 0.27, "lengths_Å": {"H101–O117": 0.98, "Si102–O100": 2.11, "O100–H101": 1.87, "Si102–O117": 1.83}, "angles_deg": {"O100–H101–O117": 107, "Si102–O117–H101": 108, "H101–O100–Si102": 71, "O117–Si102–O100": 73}, "imaginary_wavenumber_per_cm": 112, "bonded_neighbours_Å": {"O100": "Si79 1.59, Si102 2.11", "H101": "O117 0.98", "Si102": "O117 1.83, O100 2.11, C111 1.86, C107 1.87, C103 1.90", "O117": "H101 0.98, C116 1.48, Si102 1.83"}, "bader_charges_e": {"O100": -1.61, "H101": 0.65, "Si102": 3.03, "O117": -1.31}, "gap_eV": {"r²SCAN+rVV10": 5.15, "HSE06-D3(BJ)": 6.02}, "dipole_e_Å": -0.41}, {"state": "the path's end", "is": "a minimum", "energy_eV": -1.14, "lengths_Å": {"H101–O117": 0.96, "Si102–O100": 1.69, "O100–H101": 3.39, "Si102–O117": 3.83}, "bonded_neighbours_Å": {"O100": "Si79 1.61, Si102 1.69", "H101": "O117 0.96", "Si102": "O100 1.69, C107 1.85, C103 1.85, C111 1.86", "O117": "H101 0.96, C116 1.45"}, "bader_charges_e": {"O100": -1.68, "H101": 0.58, "Si102": 3.04, "O117": -1.14}, "gap_eV": {"r²SCAN+rVV10": 5.5, "HSE06-D3(BJ)": 6.58}, "dipole_e_Å": -0.43}, {"state": "the surface after the step", "is": "a minimum", "lengths_Å": {"Si102–O100": 1.68}, "bonded_neighbours_Å": {"O100": "Si79 1.61, Si102 1.68", "Si102": "O100 1.68, C103 1.85, C107 1.86, C111 1.86"}, "bader_charges_e": {"O100": -1.69, "Si102": 3.04}, "gap_eV": {"r²SCAN+rVV10": 5.82, "HSE06-D3(BJ)": 6.69}, "band_edges_from_the_vacuum_eV": {"r²SCAN+rVV10": {"highest_filled": -7.49, "lowest_empty": -1.67}, "HSE06-D3(BJ)": {"highest_filled": -8.15, "lowest_empty": -1.46}}, "dipole_e_Å": -0.3}, {"state": "the leaving gas", "is": "a molecule of C₂H₆O", "lengths_Å": {"H101–O117": 0.96}, "stiff_vibrations_per_cm": [1436, 1520, 2966, 2993, 3826], "bonded_neighbours_Å": {"H101": "O117 0.96", "O117": "H101 0.96, C116 1.43"}, "bader_charges_e": {"H101": 0.56, "O117": -1.11}, "homo_lumo_gap_eV": {"r²SCAN+rVV10": 6.35, "HSE06-D3(BJ)": 6.97}}]}, "structures": {"about": "Positions in Å of the reacting groups and the atoms that hold them, with the vacuum along +z. The slab is periodic in its plane, so two bonded atoms may be printed a cell apart. The minima and saddles are r²SCAN+rVV10's.", "the path's start": "Si79 11.21 6.56 14.85; O100 11.10 5.28 15.83; H101 11.76 4.56 15.93; Si102 12.76 3.16 18.12; C103 13.77 1.68 18.61; H104 13.78 1.58 19.70; H105 13.35 0.77 18.20; H106 14.81 1.75 18.29; C107 10.99 3.03 18.64; H108 10.91 3.02 19.73; H109 10.53 2.11 18.27; H110 10.40 3.87 18.28; C111 13.50 4.76 18.71; H112 14.57 4.85 18.48; H113 12.99 5.62 18.26; H114 13.39 4.85 19.79; C115 14.92 3.76 15.61; C116 13.75 2.80 15.55; O117 12.66 3.18 16.42; H118 14.60 4.79 15.44; H119 15.44 3.70 16.57; H120 15.64 3.50 14.83; H121 13.33 2.77 14.55; H122 14.06 1.78 15.80", "the saddle": "Si79 11.21 6.54 14.87; O100 11.20 5.24 15.78; H101 12.38 3.97 15.09; Si102 12.15 4.25 17.39; C103 13.18 3.06 18.45; H104 12.95 3.31 19.49; H105 12.93 2.01 18.33; H106 14.26 3.17 18.34; C107 10.42 3.68 17.83; H108 10.42 3.03 18.70; H109 9.94 3.14 17.00; H110 9.76 4.53 18.03; C111 12.79 5.90 17.96; H112 13.61 6.22 17.32; H113 12.03 6.69 17.91; H114 13.17 5.83 18.97; C115 15.22 3.06 15.37; C116 13.83 2.51 15.53; O117 12.86 3.58 15.84; H118 15.28 3.78 14.55; H119 15.57 3.54 16.29; H120 15.90 2.24 15.15; H121 13.46 2.05 14.62; H122 13.75 1.80 16.34", "the path's end": "Si79 11.20 6.62 14.87; O100 11.20 5.37 15.88; H101 13.39 3.12 14.59; Si102 11.46 5.22 17.55; C103 13.29 5.25 17.85; H104 13.51 5.20 18.92; H105 13.77 4.41 17.36; H106 13.74 6.17 17.47; C107 10.68 3.61 18.03; H108 10.85 3.41 19.09; H109 11.10 2.76 17.47; H110 9.60 3.61 17.87; C111 10.60 6.65 18.36; H112 11.01 7.61 18.03; H113 9.53 6.65 18.13; H114 10.70 6.60 19.44; C115 15.74 3.32 15.27; C116 14.75 2.29 15.75; O117 13.39 2.66 15.44; H118 15.77 3.37 14.18; H119 15.50 4.31 15.67; H120 16.74 3.05 15.62; H121 14.96 1.31 15.31; H122 14.77 2.18 16.83"}, "run_times": ["search for the step's paths with the learned potential PET-MAD and D3(BJ) (122 atoms): 4,731 s on 16 vCPUs (Intel Xeon).", "first guesses at the step's saddles with the learned potential PET-MAD and D3(BJ) (122 atoms): 281 s on 16 vCPUs (Intel Xeon).", "searches for saddles and their ends with a learned potential, and not DFT, 3 runs (122 atoms): 69 to 296 s each on one shared H100.", "turning groups about their bonds, with no energies: 2 s on 4 vCPUs (AMD EPYC).", "relaxations with a learned potential, and not DFT, 2 runs (113 to 122 atoms): 31 to 66 s each on one shared H100.", "checks of the proposed structures with the learned potential PET-MAD and D3(BJ), 2 runs (122 atoms): 77 to 221 s each on 8 vCPUs (AMD EPYC, Intel Xeon).", "r²SCAN+rVV10 relaxation in our DFT code, with the learned potential PET-MAD choosing the steps, 10 runs (101 to 122 atoms): 30 to 247 s each on 16 vCPUs (AMD EPYC, Intel Xeon).", "r²SCAN+rVV10 single point in our DFT code, with a search for lower electronic states, 13 runs (101 to 122 atoms): 40 to 97 s each on 16 vCPUs (AMD EPYC, Intel Xeon).", "r²SCAN+rVV10 relaxation of a molecule in our DFT code, with the learned potential PET-MAD choosing the steps, 3 runs (9 to 21 atoms): 18 to 40 s each on 8 vCPUs (AMD EPYC, Intel Xeon).", "r²SCAN+rVV10 single point of a molecule in our DFT code, with a search for lower electronic states, 3 runs (9 to 21 atoms): 29 to 57 s each on 8 vCPUs (AMD EPYC).", "r²SCAN+rVV10 search for saddles and their ends in our DFT code, with the learned potential PET-MAD choosing the steps (122 atoms): 1,982 s on 16 vCPUs (AMD EPYC).", "search for the lowest product with the learned potential PET-MAD and D3(BJ) (122 atoms): 695 s on 16 vCPUs (AMD EPYC).", "rev-vdW-DF2 single point of a molecule in our DFT code, with a search for lower electronic states, 2 runs (9 to 21 atoms): 22 to 29 s each on 8 vCPUs (AMD EPYC, Intel Xeon).", "RPBE single point of a molecule in our DFT code, with a search for lower electronic states, 2 runs (9 to 21 atoms): 11 to 19 s each on 8 vCPUs (AMD EPYC, Intel Xeon).", "HSE06-D3(BJ) single point of a molecule in our DFT code, with a search for lower electronic states (21 atoms): 14 s on one H200.", "ωB97M-V single point of a molecule in our DFT code, with a search for lower electronic states (21 atoms): 15 s on one H200.", "HSE06-D3(BJ) single point of a molecule in our DFT code, with a search for lower electronic states (9 atoms): 28 s on 8 vCPUs (AMD EPYC).", "ωB97M-V single point of a molecule in our DFT code, with a search for lower electronic states (9 atoms): 46 s on 8 vCPUs (AMD EPYC).", "rev-vdW-DF2 single point in our DFT code, with a search for lower electronic states (101 atoms): 30 s on 16 vCPUs (AMD EPYC).", "RPBE single point in our DFT code, with a search for lower electronic states (101 atoms): 18 s on 16 vCPUs (AMD EPYC).", "HSE06-D3(BJ) single point in our DFT code, with a search for lower electronic states (101 atoms): 15 s on one H200.", "ωB97M-V single point in our DFT code, with a search for lower electronic states (101 atoms): 30 s on one H200.", "rev-vdW-DF2 single points on 4 structures in our DFT code, with a search for lower electronic states (122 atoms): 212 s on 16 vCPUs (AMD EPYC).", "RPBE single points on 4 structures in our DFT code, with a search for lower electronic states (122 atoms): 147 s on 16 vCPUs (AMD EPYC).", "HSE06-D3(BJ) single points on 4 structures in our DFT code, with a search for lower electronic states (122 atoms): 56 s on one H200.", "ωB97M-V single points on 4 structures in our DFT code, with a search for lower electronic states (122 atoms): 106 s on one H200.", "r²SCAN+rVV10 force constants by finite differences in our DFT code, 5 runs (101 to 122 atoms): 128 to 1,537 s each on 16 vCPUs (AMD EPYC, Intel Xeon).", "r²SCAN+rVV10 force constants by finite differences in our DFT code, 2 runs (9 to 21 atoms): 146 to 1,015 s each on 8 vCPUs (AMD EPYC, Intel Xeon).", "single points of a molecule or a capped cluster in HSE06-D3(BJ), ωB97M-V, r²SCAN+rVV10, in a triple-zeta basis, in our DFT code, 7 runs (6 to 27 atoms): 5 to 27 s each on 8 vCPUs (AMD EPYC, Intel Xeon).", "CCSD(T) of a molecule or a capped cluster in a triple-zeta basis, with MP2 in a quadruple-zeta one, in our DFT code, 2 runs (6 to 9 atoms): 9 to 17 s each on 8 vCPUs (AMD EPYC).", "CCSD(T) of a molecule or a capped cluster in a triple-zeta basis, with MP2 in a quadruple-zeta one, in our DFT code, 5 runs (18 to 27 atoms): 59 to 401 s each on 16 vCPUs (AMD EPYC)."]}